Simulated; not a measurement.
{"material": "amorphous SiO₂/largely crystalline HfO₂ with an oxide layer of 50% B and 50% Y", "family": "dipole layers between amorphous silica and largely crystalline hafnia", "design": {"dopant": "B", "codopant": "Y", "share": 50}, "added_cations_1e14_per_cm2": {"B": 3.63, "Y": 3.63}, "method": "Learned potentials made this structure. NEP89 quenched the two films, and PET-MAD relaxed them, and then, with every mass set to 25 u, melted the middle of the stack at 5000 K, held it at 3200 K for 4.5 ps, cooled it to 1400 K in 9 ps and then to 100 K, and relaxed it. r²SCAN at 500 eV (PAW, Γ point, dipole correction) then relaxed it for up to 12 steps, towards 0.12 eV/Å. Atoms tagged 0 stayed where the potentials put them, and those tagged 2 moved as one body. The undoped stacks' and crystalline oxides' values were calculated beforehand in the DFT code, with the same PAW files. A threshold shift is the vacuum step of a blank, which is the same stack with a layer of HfO₂, less this stack's.", "check_against_measurements": "This method missed its check: for six elements, differences between mean shifts were 0.32 V off, where 0.25 was allowed and predicting no change gives 0.44. That supports a large change's direction, and not its size. The other quantities are unchecked. No measured shift was compared for B. Measured with Y alone, in other stacks: −0.14 V for 0.1 nm of its oxide, and −0.22 V for 0.7 nm (Zheng et al., IEEE Transactions on Electron Devices, 2022).", "limits": "There is no silicon channel, gate metal or fixed charge, and the layer was put at the interface by hand. The potentials have no explicit long-range electrostatics. PET-MAD's energies favour large dipoles more than r²SCAN's do, so it probably exaggerates differences between layers. The slab's free faces can set its gap. The melt's height is fixed by an assumed volume for each oxide, which the added thickness mostly repeats.", "note": "This is one small glass. Its step scatters from glass to glass by 0.6 to 1.2 V, depending on the layer, so only the mean of many is a prediction. A state's shares are as the DFT code divides it among the atoms, and another division would give other shares.", "zero_of_the_shifts": "The blank only adds HfO₂ to HfO₂, which should shift nothing, yet its vacuum step lies 0.26 ± 0.05 V from that of the stack with no layer, for an unknown cause. So the zero of these shifts is unsure by about that much, and those from the blank were mostly more negative than the measured ones. This layer's mean shift is negative from the blank and positive from the stack with no layer, so the calculation doesn't show which way it moves a threshold.", "threshold_shift_of_all_cells_V": {"mean": -0.194, "standard_error": 0.08, "cells": 128, "mean_from_the_stack_with_no_layer": 0.071}, "r2SCAN": {"vacuum_step_hafnia_less_silica_eV": -1.97, "slab_gap_eV": 3.639, "highest_filled_state_shares": {"O": 0.94, "Si": 0.03, "Hf": 0.0, "B": 0.0, "Y": 0.03}, "lowest_empty_state_shares": {"O": 0.39, "Si": 0.0, "Hf": 0.61, "B": 0.0, "Y": 0.0}, "threshold_shift_V": 0.824, "largest_force_left_eV_per_angstrom": 0.097, "dopants": {"B": {"effective_coordination_number": 2.97, "oxygen_bond_angstrom": 1.375, "share_of_its_oxygens_on_Si": 0.18, "share_of_its_oxygens_on_Hf": 0.64}, "Y": {"effective_coordination_number": 5.07, "oxygen_bond_angstrom": 2.255, "share_of_its_oxygens_on_Si": 0.25, "share_of_its_oxygens_on_Hf": 0.69}}, "Si_O_Si_bridges": 45, "oxygens_on_one_Si": 6, "O_O_bonds": 0}, "structure_from_the_learned_potentials": {"cell_angstrom": [10.5, 10.5, 29.0], "elements": "O O O O O O O O O Si O O Si Si O Si Si Si O O O O O O O Si O O O O O Si O O O O O O O O O O Si Si Si O Si O O O Si O O O Si Si O O Si Si Si O Si O Si Si O O Si O Si Si O Hf O O Hf Hf Hf O O Hf Hf O O O O Hf O O O O Hf Hf Hf Hf Hf O O O O Hf Hf O O O Hf O Hf O O O Hf Hf O O Hf O O Hf O Hf O O O Hf Hf O O O O O O Hf O O O O O O O O O O B O O O B O O O O Y Y O Y B B O O O O Y", "tags": "01101110110101000101001000100111001000011100110111111101000100000100111121112212122111121122111111222112222212221121222222121221111122122212111111111111111111111111", "positions_angstrom": [[2.528, 2.356, 7.943], [1.44, 9.436, 10.458], [7.922, 0.266, 10.067], [9.384, 2.866, 5.67], [2.669, 2.337, 12.37], [1.414, 4.558, 11.278], [0.484, 0.397, 12.669], [5.701, 1.542, 8.328], [4.426, 1.75, 10.656], [1.946, 7.911, 10.125], [9.777, 0.232, 5.94], [0.748, 6.942, 10.548], [1.121, 2.605, 8.717], [10.029, 1.582, 13.282], [4.651, 5.591, 5.4], [5.046, 5.304, 8.554], [5.757, 1.38, 6.715], [8.684, 9.382, 9.802], [10.267, 6.33, 7.756], [5.342, 4.279, 14.64], [6.161, 8.542, 8.058], [0.676, 4.146, 8.56], [4.891, 8.256, 13.236], [8.3, 8.687, 6.388], [2.06, 7.514, 8.541], [2.782, 2.344, 6.324], [3.565, 10.235, 12.047], [6.246, 7.569, 5.615], [6.214, 5.723, 7.523], [8.616, 1.448, 12.538], [9.534, 9.212, 11.182], [0.164, 5.589, 11.155], [2.756, 3.814, 5.636], [6.211, 10.37, 6.241], [6.865, 2.357, 10.756], [10.495, 1.789, 7.875], [9.468, 9.701, 8.394], [2.093, 6.323, 6.231], [4.251, 1.66, 6.102], [7.746, 8.028, 9.861], [1.127, 2.176, 10.264], [3.208, 7.738, 11.123], [6.706, 8.83, 6.561], [8.045, 3.649, 6.256], [4.278, 8.798, 11.802], [6.596, 0.005, 12.302], [3.29, 5.213, 6.219], [3.626, 5.478, 15.823], [0.193, 2.946, 12.746], [5.25, 6.558, 9.586], [3.949, 1.333, 12.169], [5.371, 3.959, 9.387], [5.408, 8.874, 10.631], [0.84, 8.389, 12.869], [1.117, 7.121, 7.27], [7.476, 1.017, 11.449], [1.428, 1.684, 5.675], [7.371, 4.934, 5.428], [9.78, 4.975, 8.522], [1.397, 2.982, 11.664], [6.162, 5.963, 5.917], [6.855, 2.518, 6.28], [9.676, 9.382, 6.823], [8.59, 4.231, 7.696], [10.389, 1.69, 6.244], [6.133, 7.942, 9.544], [3.717, 4.89, 7.749], [0.492, 8.458, 6.578], [10.346, 7.301, 13.517], [9.466, 5.157, 10.116], [5.59, 2.393, 9.738], [0.491, 9.56, 11.78], [3.354, 9.122, 23.6], [3.351, 4.509, 17.842], [10.129, 2.708, 19.506], [3.809, 3.219, 16.19], [1.606, 2.722, 23.17], [1.606, 7.971, 23.167], [0.05, 4.206, 18.27], [6.857, 6.681, 23.536], [1.931, 3.112, 18.448], [3.355, 5.307, 22.069], [5.106, 7.97, 23.168], [0.572, 6.84, 14.947], [7.171, 2.688, 19.245], [4.782, 3.292, 18.746], [6.872, 5.537, 19.927], [10.359, 0.057, 22.069], [10.448, 8.014, 19.197], [6.607, 3.323, 16.412], [10.353, 3.872, 23.593], [5.104, 9.437, 21.78], [1.407, 1.382, 19.354], [5.284, 1.521, 19.505], [5.068, 7.021, 19.397], [10.135, 9.581, 17.834], [6.668, 4.29, 18.232], [8.539, 7.987, 17.541], [10.356, 6.683, 23.536], [3.357, 1.432, 23.542], [1.606, 4.186, 21.778], [6.792, 9.167, 17.261], [3.505, 9.66, 17.806], [8.608, 9.441, 21.776], [1.608, 1.459, 21.588], [8.609, 6.712, 21.582], [8.606, 2.72, 23.162], [10.356, 9.124, 23.594], [8.584, 1.298, 19.484], [6.853, 3.87, 23.589], [5.102, 1.458, 21.582], [6.857, 1.431, 23.533], [8.556, 6.883, 19.365], [1.623, 6.882, 19.509], [5.106, 6.709, 21.584], [8.287, 10.439, 18.017], [5.104, 2.72, 23.163], [8.605, 4.189, 21.775], [8.611, 1.461, 21.58], [10.355, 5.306, 22.068], [1.608, 6.708, 21.584], [6.856, 0.054, 22.067], [10.295, 0.168, 19.923], [3.356, 3.873, 23.595], [1.537, 5.615, 17.91], [6.855, 5.306, 22.067], [3.356, 0.055, 22.073], [10.35, 5.552, 19.939], [6.824, 8.033, 19.366], [10.168, 3.364, 16.494], [3.345, 5.554, 19.85], [3.383, 0.656, 19.766], [1.608, 9.435, 21.776], [8.607, 7.973, 23.164], [6.844, 0.328, 20.074], [3.355, 6.681, 23.539], [10.356, 1.431, 23.539], [5.103, 4.187, 21.773], [3.228, 8.132, 19.37], [6.856, 9.122, 23.593], [8.593, 5.31, 17.93], [1.617, 10.222, 18.17], [4.792, 1.559, 13.505], [0.111, 8.798, 16.099], [1.066, 7.871, 15.826], [5.18, 5.646, 17.909], [5.267, 0.332, 17.888], [6.794, 10.342, 15.588], [4.229, 4.308, 15.452], [10.363, 1.15, 17.237], [3.863, 9.973, 15.881], [4.947, 8.203, 17.588], [2.296, 7.899, 16.37], [5.115, 1.323, 15.542], [8.556, 6.61, 15.788], [7.599, 4.95, 14.984], [7.009, 9.098, 13.792], [10.165, 2.023, 16.195], [6.575, 4.18, 15.301], [8.876, 7.85, 13.922], [9.954, 1.542, 14.898], [6.62, 7.744, 15.668], [10.11, 5.968, 12.628], [4.289, 7.648, 15.38]]}, "structure_after_r2SCAN": {"cell_angstrom": [10.5, 10.5, 29.0], "elements": "O O O O O O O O O Si O O Si Si O Si Si Si O O O O O O O Si O O O O O Si O O O O O O O O O O Si Si Si O Si O O O Si O O O Si Si O O Si Si Si O Si O Si Si O O Si O Si Si O Hf O O Hf Hf Hf O O Hf Hf O O O O Hf O O O O Hf Hf Hf Hf Hf O O O O Hf Hf O O O Hf O Hf O O O Hf Hf O O Hf O O Hf O Hf O O O Hf Hf O O O O O O Hf O O O O O O O O O O B O O O B O O O O Y Y O Y B B O O O O Y", "tags": "01101110110101000101001000100111001000011100110111111101000100000100111121112212122111121122111111222112222212221121222222121221111122122212111111111111111111111111", "positions_angstrom": [[2.528, 2.356, 7.943], [1.349, 9.43, 10.434], [7.834, 0.279, 9.953], [9.384, 2.866, 5.67], [2.622, 2.367, 12.362], [1.368, 4.583, 11.287], [0.436, 0.411, 12.618], [5.701, 1.542, 8.328], [4.276, 1.767, 10.524], [1.844, 7.908, 10.096], [9.777, 0.232, 5.94], [0.638, 6.948, 10.515], [1.121, 2.605, 8.717], [9.933, 1.573, 13.176], [4.651, 5.591, 5.4], [5.046, 5.304, 8.554], [5.757, 1.38, 6.715], [8.622, 9.399, 9.767], [10.267, 6.33, 7.756], [4.817, 4.494, 14.302], [6.161, 8.542, 8.058], [0.676, 4.146, 8.56], [4.717, 8.2, 13.111], [8.3, 8.687, 6.388], [2.06, 7.514, 8.541], [2.782, 2.344, 6.324], [3.474, 10.261, 11.969], [6.246, 7.569, 5.615], [6.214, 5.723, 7.523], [8.593, 1.51, 12.332], [9.441, 9.263, 11.164], [0.096, 5.582, 11.135], [2.756, 3.814, 5.636], [6.211, 10.37, 6.241], [6.733, 2.34, 10.755], [10.495, 1.789, 7.875], [9.468, 9.701, 8.394], [2.093, 6.323, 6.231], [4.251, 1.66, 6.102], [7.687, 8.039, 9.896], [1.089, 2.19, 10.27], [3.097, 7.722, 11.085], [6.706, 8.83, 6.561], [8.045, 3.649, 6.256], [4.147, 8.81, 11.705], [6.6, -0.046, 12.219], [3.29, 5.213, 6.219], [2.969, 5.375, 15.475], [0.158, 2.95, 12.769], [5.225, 6.559, 9.588], [3.872, 1.36, 12.046], [5.353, 3.968, 9.383], [5.294, 8.906, 10.558], [0.694, 8.382, 12.851], [1.117, 7.121, 7.27], [7.411, 1.005, 11.354], [1.428, 1.684, 5.675], [7.371, 4.934, 5.428], [9.78, 4.975, 8.522], [1.343, 3.005, 11.666], [6.162, 5.963, 5.917], [6.855, 2.518, 6.28], [9.676, 9.382, 6.823], [8.59, 4.231, 7.696], [10.389, 1.69, 6.244], [6.084, 7.95, 9.536], [3.717, 4.89, 7.749], [0.492, 8.458, 6.578], [10.176, 7.291, 13.457], [9.416, 5.122, 10.103], [5.511, 2.399, 9.7], [0.404, 9.565, 11.753], [2.868, 9.051, 23.228], [2.847, 4.401, 17.44], [9.703, 2.663, 19.311], [3.391, 3.133, 15.768], [1.119, 2.65, 22.797], [1.119, 7.899, 22.795], [-0.418, 4.096, 18.007], [6.371, 6.61, 23.164], [1.443, 3.0, 18.044], [2.868, 5.235, 21.697], [4.619, 7.898, 22.796], [0.337, 6.805, 14.898], [6.713, 2.556, 18.721], [4.305, 3.207, 18.356], [6.352, 5.426, 19.536], [9.872, -0.014, 21.696], [10.029, 7.947, 18.905], [6.105, 3.331, 15.958], [9.867, 3.801, 23.221], [4.618, 9.366, 21.408], [0.955, 1.317, 19.035], [4.807, 1.43, 19.134], [4.606, 6.901, 19.034], [9.711, 9.495, 17.555], [6.151, 4.196, 17.823], [8.237, 7.829, 17.166], [9.87, 6.611, 23.164], [2.87, 1.361, 23.17], [1.12, 4.115, 21.406], [6.425, 8.946, 16.988], [3.025, 9.537, 17.412], [8.121, 9.37, 21.404], [1.121, 1.388, 21.216], [8.122, 6.64, 21.21], [8.119, 2.648, 22.79], [9.87, 9.053, 23.221], [8.146, 1.228, 19.09], [6.366, 3.799, 23.217], [4.616, 1.386, 21.21], [6.37, 1.36, 23.161], [8.132, 6.761, 18.993], [1.203, 6.825, 19.138], [4.619, 6.638, 21.212], [7.836, 10.236, 17.755], [4.617, 2.649, 22.791], [8.118, 4.118, 21.402], [8.124, 1.39, 21.208], [9.868, 5.234, 21.695], [1.122, 6.637, 21.212], [6.369, -0.017, 21.695], [9.845, 0.078, 19.571], [2.869, 3.802, 23.223], [1.045, 5.504, 17.598], [6.368, 5.235, 21.695], [2.869, -0.016, 21.701], [9.846, 5.488, 19.58], [6.408, 7.898, 18.982], [9.625, 3.354, 16.199], [2.885, 5.466, 19.479], [2.907, 0.59, 19.463], [1.122, 9.363, 21.404], [8.12, 7.901, 22.792], [6.376, 0.271, 19.703], [2.869, 6.61, 23.167], [9.869, 1.36, 23.167], [4.616, 4.116, 21.401], [2.801, 8.056, 19.068], [6.37, 9.051, 23.221], [8.102, 5.185, 17.58], [1.174, 10.242, 17.782], [4.82, 1.602, 13.299], [-0.097, 8.898, 15.821], [0.781, 7.875, 15.719], [4.659, 5.572, 17.48], [4.759, 0.252, 17.539], [6.422, 10.158, 15.371], [3.694, 4.278, 15.071], [9.706, 1.194, 17.152], [3.458, 9.809, 15.499], [4.538, 8.112, 17.278], [1.971, 7.843, 16.378], [4.767, 1.162, 15.322], [8.189, 6.303, 15.453], [7.161, 4.819, 14.433], [6.796, 8.95, 13.612], [9.677, 2.0, 16.016], [6.073, 4.18, 14.833], [8.668, 7.762, 13.796], [9.704, 1.416, 14.768], [6.281, 7.499, 15.433], [10.01, 5.938, 12.594], [3.989, 7.439, 15.142]]}, "run_times": ["melt and quench of 2 cells with the learned potential PET-MAD, 64 runs (164 atoms): 2,114 to 5,485 s each on 4 vCPUs (AMD EPYC, Intel Xeon).", "r²SCAN relaxation, 128 runs (164 atoms): 118 to 1,173 s each on 16 vCPUs (AMD EPYC, Intel Xeon).", "HSE06 single point, 4 runs (164 atoms): 602 to 1,145 s each on 16 vCPUs (Intel Xeon)."]}